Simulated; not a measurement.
{"formula": "Bi2O3", "space_group": "P2_1/c", "property": "Seebeck coefficient against doping and temperature", "of": {"carriers": "holes"}, "method": {"name": "Boltzmann equation at a constant relaxation time, on HSE06's bands with spin–orbit coupling, as our own script fitted them to its levels and r²SCAN's", "program": "The DFT code and BoltzTraP2 26.3.1", "known_error": "In our only tests with gaps over 1 eV in r²SCAN, on three oxides and TiCoSb, whose gaps reach 2.2 eV, it fell short of all 14 measured coefficients, typically by a third. Our checks add no k-points between the lines that a note describes, so a value can occasionally be off by several times what they show, above all where many bands cross near an edge, as in a supercell."}, "notes": ["Each mass is that of one parabolic band with as many holes and the same conductivity or Seebeck coefficient.", "The values without an axis are for grains of all orientations side by side. In so low a symmetry the axes are the conductivity's principal ones, which are found anew at each doping and temperature.", "While one sign of carrier conducts, the coefficient depends on how the relaxation time changes with energy, and not on its length. The second set of values has scattering in proportion to the density of states, which in doped crystals missed measurements by more, nearly always falling short, and sometimes had the wrong sign.", "The highest power factor is sought among the dopings of 10¹⁷ to 10²¹ per cm³ that give the coefficient the carriers' own sign, and leave the Fermi level within 0.5 eV of the gap.", "Doping only moves the Fermi level in the static crystal's bands, which is crude at 10²¹ per cm³. Phonon drag and polarons are left out, and whether the crystal can be so doped or so heated isn't calculated.", "The remaining notes are on the crystal's structure and ground state.", "With spin–orbit coupling a gap in r²SCAN is usually too narrow, so it needn't be nearer the real one than the gap without."], "caution": "The crystal's structure or ground state is in some doubt; see the notes after the results.", "structure": {"cell": {"a": 9.309, "b": 7.342, "c": 10.114, "beta": 102.54}, "sites": [["Bi", "4e", 0.073, 0.1275, 0.1643], ["Bi", "4e", 0.2103, 0.5943, 0.0732], ["Bi", "4e", 0.2909, 0.1152, 0.9335], ["Bi", "4e", 0.4149, 0.5958, 0.8189], ["O", "4e", 0.0712, 0.1324, 0.825], ["O", "4e", 0.2163, 0.5614, 0.5748], ["O", "4e", 0.2217, 0.0466, 0.3434], ["O", "4e", 0.2683, 0.1966, 0.6136], ["O", "4e", 0.3068, 0.6419, 0.2838], ["O", "4e", 0.4187, 0.6481, 0.0304]], "relaxed_in": "r²SCAN", "starting_structure": "a calculated one from the Materials Project"}, "values": {"net_doping_per_cm3": [1e+18, 1e+19, 1e+20, 1e+21], "seebeck_coefficient_microvolt_per_K": {"300 K": [618, 420, 226, 64], "600 K": [692, 494, 297, 109], "900 K": [727, 529, 330, 134]}, "seebeck_coefficient_with_scattering_by_density_of_states_microvolt_per_K": {"300 K": [576, 379, 188, 32], "600 K": [653, 455, 258, 77], "900 K": [696, 498, 300, 111]}, "seebeck_coefficient_by_axis_microvolt_per_K": {"best conducting": {"300 K": [617, 420, 226, 62], "600 K": [687, 488, 291, 100], "900 K": [719, 521, 322, 124]}, "second": {"300 K": [620, 422, 226, 45], "600 K": [678, 479, 281, 145], "900 K": [758, 559, 362, 166]}, "third": {"300 K": [615, 417, 227, 90], "600 K": [717, 519, 324, 81], "900 K": [706, 507, 308, 106]}}, "conductivity_over_relaxation_time_1e18_per_ohm_m_s": {"300 K": [0.013, 0.13, 1.3, 10], "600 K": [0.011, 0.11, 1.0, 8.4], "900 K": [0.0085, 0.085, 0.83, 7.0]}, "conductivity_over_relaxation_time_by_axis_1e18_per_ohm_m_s": {"best conducting": {"300 K": [0.019, 0.19, 1.8, 14], "600 K": [0.015, 0.15, 1.4, 11], "900 K": [0.011, 0.11, 1.1, 9.1]}, "second": {"300 K": [0.012, 0.12, 1.1, 8.3], "600 K": [0.0088, 0.088, 0.85, 7.6], "900 K": [0.0075, 0.075, 0.74, 7.1]}, "third": {"300 K": [0.0094, 0.093, 0.89, 7.8], "600 K": [0.0081, 0.081, 0.8, 6.2], "900 K": [0.0065, 0.064, 0.63, 4.7]}}, "fermi_level_below_the_valence_band_top_eV": {"300 K": [-0.13, -0.07, 0.0, 0.11], "600 K": [-0.31, -0.19, -0.06, 0.09], "900 K": [-0.51, -0.33, -0.15, 0.06]}, "conductivity_mass_in_electron_masses": {"300 K": [2.1, 2.1, 2.2, 2.8], "600 K": [2.7, 2.7, 2.7, 3.3], "900 K": [3.3, 3.3, 3.4, 4.0]}, "seebeck_mass_in_electron_masses": {"300 K": [2.6, 2.6, 2.6, 2.2], "600 K": [2.3, 2.3, 2.3, 2.0], "900 K": [2.0, 2.0, 2.0, 1.7]}, "highest_power_factor_over_relaxation_time_1e10_W_per_m_K2_s": {"300 K": 7.4, "600 K": 13, "900 K": 14}, "doping_at_that_power_factor_per_cm3": {"300 K": 2e+20, "600 K": 4e+20, "900 K": 5e+20}, "seebeck_coefficient_at_that_power_factor_microvolt_per_K": {"300 K": 160, "600 K": 178, "900 K": 190}, "gap_of_these_bands_eV": 3.1}, "ground_state": {"method": "r²SCAN", "program": "dft", "energy_above_hull_meV_per_atom": 10, "magnetic_order": "none"}, "notes_on_the_results": {"notes": ["The bands are r²SCAN's, corrected by a fit to HSE06's own levels at 35 k-points. Near the edges the fit misses a point that is left out of it by about 2 meV, on average.", "The bands have a gap of 3.10 eV, against a gap of 2.51 eV in r²SCAN with spin–orbit coupling.", "Within 0.3 eV of their top, the valence bands have maxima at a point near k = (0.5, 0.23, 0) (2 valleys). Here k is in the reciprocal axes of the conventional cell. Valleys with a barrier of under 15 meV between them count as one. Where two bands cross, the interpolation can make the crossing look like a valley.", "The sums count the calculated bands' states within 1.2 eV of the band edges, with BoltzTraP2's limit on the Fermi function's argument (fd._FD_XMAX) set to 60. For the second set, our script finds the mean squared velocity at each energy in bins of 0.005 meV, on up to eight randomly shifted k-meshes.", "BoltzTraP2 interpolated the bands from 770 k-points that symmetry leaves distinct, and misses further points near the edges by about 1 meV. The crystal's lattice planes lie up to 9.9 Å apart, so each k-point near a band edge was put on a line of 16 across the zone, at right angles to those planes. As a check, the sums were repeated with lines of half as many, and with a Fourier series that is smoother from one line to the next, each time with other random shifts. That changes the given tables of Seebeck coefficients and conductivities by 3% or less, with a coefficient's size taken as at least 86 μV/K and at most 500.", "The remaining notes are on the crystal's structure and ground state.", "The crystal lies 10 meV per atom above another structure of this formula, a measured one (COD 1526458) in space group P2_1/c too but with its atoms arranged differently.", "The ground state's band edges weren't searched for again with spin–orbit coupling, so its gap with that may be too wide.", "Without spin–orbit coupling, a wide gap in r²SCAN of an oxide of Bi is typically within about 10% of the measured edge of absorption."]}, "run_times": {"this_property": ["r²SCAN+SOC single point with band energies, 8 runs (40 atoms, 18 k-points): from 63 s (bands at 7 k-points) to 4.0 min (bands at 32 k-points) on 16 vCPUs, summing to 16 min.", "Gaussian-process model of a hybrid's correction to the bands, 3 runs: 1 to 3 s each on 4 vCPUs (AMD EPYC), summing to 6 s.", "HSE06+SOC single point with band energies, 5 runs (40 atoms, 8 k-points, bands at 6 k-points, light settings): 18 to 25 min each on 8 vCPUs (Intel Xeon), summing to 1.9 h.", "r²SCAN+SOC single point with band energies, 15 runs (40 atoms, 18 k-points): from 1.8 min to 6.2 min (both of those: bands at 41 k-points) on 16 vCPUs (Intel Xeon), summing to 47 min.", "BoltzTraP2, band interpolation and Boltzmann transport, 3 runs (40 atoms, 23 bands): from 18 s (770 irreducible k-points) to 22 s (390 irreducible k-points) on 4 vCPUs (AMD EPYC), summing to 62 s.", "BoltzTraP2, band interpolation and search for valleys (40 atoms, 23 bands, 162 irreducible k-points): 3 s on 4 vCPUs (AMD EPYC).", "Together these used 32 vCPU-hours."]}}